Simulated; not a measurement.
{"material": "P4/mcc NbTe₄(110) on P4₂/mnm Ti₂N(111)", "family": "joints between two conductors", "design": {"substrate": "Ti2N", "film": "NbTe4", "fit": 1}, "method": "One abrupt interface between two stoichiometric slabs in vacuum, at 0 K, with the film strained to the substrate. Indices are on the axes of each space group's standard setting. Each crystal was relaxed beforehand in r²SCAN+rVV10 in VASP. The learned potential PET-MAD ranked its faces and endings, and with D3 chose the arrangement, and but for magnetic metals and some other magnets set the film's thinning and inner displacements and each slab's far face, which DFT holds as they are. r²SCAN+rVV10 in our DFT code (PAW, 480 eV, dipole correction) relaxed up to 6 Å on each side of the interface, and the same atoms of each slab alone, for up to three pairs of endings. The values are those of the pair with the highest work of separation less the cost of its two cuts, which is the potential's less what the bare slabs gain in DFT.", "check_against_measurements": {"summary": "The works were compared with published values for 30 pairs. The 6 pairs of solid elements, whose values rest on estimated surface energies, were 0.27 J/m² off (root mean square), but the 24 of a metal on a carbide, nitride or boride, mostly measured as liquid drops and then raised by 28% (the median by which the solid metals' calculated surface energies exceed their liquids' measured surface tensions), were 1.3 J/m² too high on average, and their differences hardly beat predicting none (1.15 against 1.26 J/m²). The work functions of 41 faces, nearly all of elements, were 0.31 eV off, and 0.11 eV too low on average. Works between other compounds, and the distance, are unchecked. About a fifth of the library was added after this comparison: most of its magnets, ordered alloys and semimetals, every crystal of over 24 atoms, and those with Pr, Nd or a noble gas.", "properties": {"work of separation": {"bar": "missed, with an error in a change of 1.18 J/m², against a bar of 0.45 and 1.44 for predicting no change", "least_change_taken_as_resolved": "1.45 J/m²"}, "contact potential": {"bar": "missed, with an error in a change of 0.41 eV, against a bar of 0.30 and 0.82 for predicting no change", "least_change_taken_as_resolved": "0.45 eV"}}}, "warnings": ["Nothing tests how far the two crystals would react in time, or whether this interface could be grown. Other faces, endings or oxygen contents can give very different values."], "caution": "Some of these results are doubtful; see the notes after them.", "substrate": {"formula": "Ti2N", "space_group": "P4_2/mnm", "lattice_lengths_A": [4.933, 4.933, 3.024], "face": "(111)", "cells_in_the_ending": 1, "outer_planes_before_relaxing": "Ti₃N, Ti at 0.4 Å, N at 1.4 Å, Ti₃N at 2.4 Å", "on_the_relaxed_bare_face": "each element's outermost atom lies at a depth of 0.0 Å for N and 0.1 Å for Ti", "bare_work_function_eV": 4.38}, "film": {"formula": "NbTe4", "space_group": "P4/mcc", "lattice_lengths_A": [6.55, 6.55, 6.895], "face": "(110)", "cells_in_the_ending": 1, "outer_planes_before_relaxing": "Te₂, Te₂ at 1.3 Å, Nb₂ at 2.2 Å", "on_the_relaxed_bare_face": "each element's outermost atom lies at a depth of 0.0 Å for Te and 2.3 Å for Nb", "note": "The lattice lengths are the unstrained crystal's, and the bare levels the strained film's.", "bare_work_function_eV": 4.33}, "fit": "1 cell of NbTe₄(110) on 2 of Ti₂N(111), with [001] along [1-10], in 64.4 Å² and 102 atoms; the film is strained by +1.2% and −0.3% in the plane and +0.1% along its normal", "values": {"work_of_separation_J_per_m2": 2.44, "shortest_distance_across_A": 2.64, "contact_potential_eV": -0.05}, "standard_errors": {}, "definitions": {"work_of_separation_J_per_m2": "The energy to part the interface into two relaxed slabs, with the film still strained.", "shortest_distance_across_A": "The shortest distance between an atom of the substrate and one of the film.", "contact_potential_eV": "The film's work function less the substrate's, on the bare faces that join."}, "search": ["the learned potential PET-MAD, with D3's dispersion, relaxed 32 placings of 2 pairs of endings, and has a work of separation of 2.65 J/m² for this one", "Ti₂N ends, before relaxing and in one cell of its face, in Ti₃N, Ti at 0.4 Å, N at 1.4 Å, Ti₃N at 2.4 Å", "NbTe₄ ends, before relaxing and in one cell of its face, in Te₂, Te₂ at 1.3 Å, Nb₂ at 2.2 Å"], "other_endings": ["in the same DFT with Ti₂N ending in N, Ti₃N at 1.1 Å, Ti at 1.4 Å, N at 2.3 Å, which ranks 0.93 J/m² behind: contact potential +0.24 eV and work of separation 1.50 J/m², with a bare work function of 4.10 eV for Ti₂N and Te–Ti nearest across (its joined cell's furthest atom, of Te, moved 2.99 Å; less sure, for a rearranged joined cell and the start of a reaction or of mixing)"], "bonding": "shortest distance across 2.64 Å (Te–Ti, the film's atom first); contacts within 1.17 times their covalent radii and 0.7 Å of both atoms' shortest: Te–Ti 21.7 per nm² at 2.64–3.16 Å", "structure": {"cell_A": [[4.206, 5.566, 0.0], [-7.366, 5.566, 0.0], [0.0, 0.0, 40.32]], "symbols": "N Ti Ti Ti N Ti N Ti Ti Ti N Ti N Ti Ti Ti N Ti N Ti Ti Ti N Ti N Ti Ti Ti N Ti N Ti Ti Ti N Ti N Ti Ti Ti N Ti N Ti Ti Ti N Ti N Ti Ti Ti N Ti N Ti Ti Ti N Ti N Ti Ti Ti N Ti N Ti Ti Ti N Ti Te Te Te Te Nb Nb Te Te Te Te Te Te Te Te Nb Nb Te Te Te Te Te Te Te Te Nb Nb Te Te Te Te", "substrate_atoms": 72, "positions_from_the_learned_potential_A": [[0.51, 3.99, 6.52], [-2.33, 6.13, 7.32], [-2.64, 8.96, 7.46], [-5.14, 5.66, 7.46], [-3.91, 7.32, 7.24], [1.82, 3.0, 7.53], [-1.02, 5.14, 8.52], [-3.87, 7.3, 9.45], [3.08, 4.63, 9.64], [0.59, 1.34, 9.64], [1.83, 2.98, 9.62], [0.2, 4.22, 9.91], [-2.62, 6.36, 10.8], [1.91, 2.93, 11.72], [-4.27, 5.82, 11.93], [-2.56, 8.09, 11.93], [0.27, 4.17, 11.93], [-1.38, 5.41, 12.14], [-4.21, 7.55, 13.07], [0.33, 4.12, 14.0], [-5.85, 7.01, 14.2], [-4.14, 9.28, 14.2], [-1.31, 5.37, 14.21], [-2.96, 6.6, 14.43], [1.57, 3.17, 15.34], [-1.24, 5.32, 16.29], [-0.08, 2.64, 16.48], [1.63, 4.88, 16.51], [-2.87, 6.56, 16.49], [-4.53, 7.81, 16.67], [-0.04, 4.35, 17.64], [-2.75, 6.64, 18.51], [-3.24, 9.38, 18.75], [-5.58, 6.12, 18.71], [-4.47, 7.8, 18.76], [1.21, 3.31, 18.89], [-1.07, 9.55, 6.52], [3.45, 6.13, 7.32], [-1.06, 3.4, 7.46], [0.65, 5.66, 7.46], [1.88, 7.32, 7.24], [0.24, 8.56, 7.53], [-6.81, 5.14, 8.52], [1.92, 7.3, 9.45], [-2.71, 4.63, 9.64], [-0.99, 6.9, 9.64], [0.25, 8.55, 9.62], [-5.58, 4.22, 9.91], [-1.04, 0.79, 10.8], [0.33, 8.49, 11.72], [1.51, 5.82, 11.93], [-0.98, 2.52, 11.93], [-1.31, 9.74, 11.93], [-2.96, 10.98, 12.14], [1.58, 7.55, 13.07], [-1.25, 9.69, 14.0], [-0.07, 7.01, 14.19], [-2.55, 3.71, 14.2], [-2.9, 10.93, 14.21], [2.83, 6.6, 14.42], [-4.2, 3.18, 15.32], [-2.82, 10.87, 16.3], [-1.65, 8.24, 16.46], [-4.13, 4.9, 16.49], [2.9, 6.53, 16.47], [1.23, 7.76, 16.65], [-5.78, 4.38, 17.66], [-1.28, 0.97, 18.49], [-1.73, 3.76, 18.67], [0.12, 6.04, 18.78], [1.3, 7.67, 18.77], [-0.35, 8.82, 18.83], [-1.15, 7.89, 33.8], [-2.31, 4.39, 33.8], [0.88, 6.35, 32.81], [-4.34, 5.92, 32.82], [-1.73, 6.15, 31.57], [-3.83, 3.36, 31.57], [-2.45, 8.87, 30.9], [-1.01, 3.41, 30.89], [-0.0, 7.02, 29.4], [-3.46, 5.26, 29.4], [2.29, 5.28, 29.32], [-5.76, 6.99, 29.32], [-2.64, 9.01, 27.98], [-0.82, 3.26, 27.98], [1.95, 3.35, 27.13], [-0.15, 0.57, 27.13], [1.28, 6.05, 26.29], [-4.74, 6.22, 26.28], [-3.77, 9.82, 24.92], [0.2, 2.45, 24.98], [-1.54, 8.02, 24.67], [-2.13, 4.16, 24.89], [0.96, 6.42, 23.25], [-4.69, 6.14, 23.41], [-1.93, 5.81, 22.74], [-3.88, 3.53, 22.84], [-0.02, 0.3, 20.75], [-0.16, 4.22, 21.03], [-1.79, 8.07, 20.98], [-3.56, 5.05, 20.53]], "relaxed_positions_A": [[0.51, 3.99, 6.52], [-2.33, 6.13, 7.32], [-2.64, 8.96, 7.46], [-5.14, 5.66, 7.46], [-3.91, 7.32, 7.24], [1.82, 3.0, 7.53], [-1.02, 5.14, 8.52], [-3.87, 7.3, 9.45], [3.08, 4.63, 9.64], [0.59, 1.34, 9.64], [1.83, 2.98, 9.62], [0.2, 4.22, 9.91], [-2.62, 6.36, 10.8], [1.91, 2.93, 11.72], [-4.27, 5.82, 11.93], [-2.56, 8.09, 11.93], [0.27, 4.17, 11.93], [-1.38, 5.41, 12.14], [-4.21, 7.55, 13.07], [0.33, 4.12, 14.0], [-5.85, 7.01, 14.2], [-4.13, 9.27, 14.21], [-1.31, 5.36, 14.22], [-2.96, 6.6, 14.42], [1.57, 3.18, 15.35], [-1.23, 5.33, 16.3], [-0.08, 2.65, 16.51], [1.64, 4.88, 16.53], [-2.88, 6.55, 16.49], [-4.55, 7.79, 16.66], [-0.02, 4.36, 17.66], [-2.79, 6.59, 18.53], [-3.23, 9.33, 18.72], [-5.61, 6.11, 18.73], [-4.5, 7.78, 18.77], [1.25, 3.38, 18.94], [-1.07, 9.55, 6.52], [3.45, 6.13, 7.32], [-1.06, 3.4, 7.46], [0.65, 5.66, 7.46], [1.88, 7.32, 7.24], [0.24, 8.56, 7.53], [-6.81, 5.14, 8.52], [1.92, 7.3, 9.45], [-2.71, 4.63, 9.64], [-0.99, 6.9, 9.64], [0.25, 8.55, 9.62], [-5.58, 4.22, 9.91], [-1.04, 0.79, 10.8], [0.33, 8.49, 11.72], [1.51, 5.82, 11.93], [-0.98, 2.52, 11.93], [-1.31, 9.74, 11.93], [-2.96, 10.98, 12.14], [1.58, 7.55, 13.07], [-1.25, 9.69, 14.0], [-0.06, 7.01, 14.19], [-2.55, 3.7, 14.2], [-2.9, 10.93, 14.22], [2.82, 6.6, 14.42], [-4.21, 3.18, 15.33], [-2.82, 10.89, 16.3], [-1.67, 8.23, 16.47], [-4.14, 4.91, 16.5], [2.9, 6.53, 16.48], [1.23, 7.76, 16.63], [-5.79, 4.38, 17.66], [-1.26, 0.95, 18.51], [-1.7, 3.76, 18.71], [0.12, 6.06, 18.85], [1.32, 7.68, 18.74], [-0.3, 8.86, 18.81], [-1.13, 7.8, 33.95], [-2.28, 4.3, 33.94], [0.91, 6.26, 32.96], [-4.32, 5.83, 32.97], [-1.7, 6.06, 31.72], [-3.81, 3.27, 31.72], [-2.42, 8.78, 31.04], [-0.99, 3.32, 31.04], [0.02, 6.93, 29.55], [-3.44, 5.17, 29.55], [2.32, 5.19, 29.47], [-5.74, 6.9, 29.47], [-2.62, 8.92, 28.13], [-0.8, 3.17, 28.13], [1.97, 3.26, 27.28], [-0.13, 0.48, 27.28], [1.3, 5.96, 26.43], [-4.72, 6.13, 26.43], [-3.72, 9.74, 25.09], [0.23, 2.38, 25.17], [-1.47, 7.93, 24.72], [-2.11, 4.12, 25.0], [0.98, 6.3, 23.37], [-4.67, 6.04, 23.5], [-1.91, 5.71, 22.82], [-3.76, 3.44, 22.91], [-0.12, 0.08, 20.76], [-0.19, 4.08, 21.08], [-1.58, 7.81, 20.86], [-3.59, 5.01, 20.59]], "largest_force_eV_per_A": 0.013}, "notes_on_the_results": {"warnings": ["The joined cell has rearranged, moving an atom of Te in NbTe₄ by 2.8 Å, and another search could end elsewhere.", "The crystals have begun to react or mix, and the values include that. These atoms have lost at least half of their shortest bonds to their own crystal, and are bonded to the other: 1 Te of NbTe₄ (from Nb to Ti)."]}, "run_times": ["structure search with the learned potential PET-MAD and D3 (102 atoms): 320 s on 16 vCPUs (AMD EPYC).", "r²SCAN+rVV10 relaxation of a slab in our DFT code, 5 runs (30 to 102 atoms): 53 to 274 s each on 16 vCPUs (AMD EPYC).", "r²SCAN+rVV10 single point of a slab in our DFT code, 5 runs (30 to 102 atoms): 36 to 329 s each on 16 vCPUs (AMD EPYC)."]}